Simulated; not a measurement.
{"formula": "C12H12CdCl2N2", "space_group": "C2/c", "property": "electric field gradients and quadrupole couplings", "method": {"name": "r²SCAN+rVV10", "program": "dft", "known_error": "In our tests on 74 crystals, 83 quadrupole couplings of various elements lay typically 10% from the measured ones, and within 25% four times in five, though small ones can be far off."}, "notes": ["The gradients are for atoms at rest. Vzz is the tensor's principal value of largest size. A coupling is the size of eQVzz/h, for the isotope's tabulated quadrupole moment Q (Stone, IAEA, INDC(NDS)-0833, 2021). A site's number counts its element's sites in the structure's order.", "Our tests had no ²H, and no ¹⁴N in a molecule. Where water or a CH₃, NH₃ or NH₄ group turns, a measured coupling is an average, and can be far smaller.", "The remaining notes are on the crystal's structure and ground state.", "The gap in r²SCAN+rVV10 is typically 20 to 30% too narrow, by our tests."], "values": {"sites": {"N": {"Vzz_1e21_V_per_m2": -7.69, "asymmetry": 0.17, "isotope": "14N", "quadrupole_coupling_size_MHz": 3.8, "highest_NQR_line_MHz": 3.01}, "H1": {"Vzz_1e21_V_per_m2": 2.82, "asymmetry": 0.06, "isotope": "2H", "quadrupole_coupling_size_MHz": 0.195, "highest_NQR_line_MHz": 0.149}, "H2": {"Vzz_1e21_V_per_m2": 2.73, "asymmetry": 0.08, "isotope": "2H", "quadrupole_coupling_size_MHz": 0.189, "highest_NQR_line_MHz": 0.145}, "H3": {"Vzz_1e21_V_per_m2": 2.83, "asymmetry": 0.04, "isotope": "2H", "quadrupole_coupling_size_MHz": 0.196, "highest_NQR_line_MHz": 0.149}, "H4": {"Vzz_1e21_V_per_m2": 2.82, "asymmetry": 0.03, "isotope": "2H", "quadrupole_coupling_size_MHz": 0.195, "highest_NQR_line_MHz": 0.148}, "H5": {"Vzz_1e21_V_per_m2": 2.82, "asymmetry": 0.02, "isotope": "2H", "quadrupole_coupling_size_MHz": 0.195, "highest_NQR_line_MHz": 0.147}, "H6": {"Vzz_1e21_V_per_m2": 2.74, "asymmetry": 0.03, "isotope": "2H", "quadrupole_coupling_size_MHz": 0.189, "highest_NQR_line_MHz": 0.143}, "Cd": {"Vzz_1e21_V_per_m2": 8.13, "asymmetry": 0.29}, "C1": {"Vzz_1e21_V_per_m2": 2.31, "asymmetry": 0.78}, "C2": {"Vzz_1e21_V_per_m2": 3.19, "asymmetry": 0.16}, "C3": {"Vzz_1e21_V_per_m2": 2.88, "asymmetry": 0.76}, "C4": {"Vzz_1e21_V_per_m2": 3.5, "asymmetry": 0.12}, "C5": {"Vzz_1e21_V_per_m2": 3.05, "asymmetry": 0.22}, "C6": {"Vzz_1e21_V_per_m2": 0.77, "asymmetry": 0.12}, "Cl": {"Vzz_1e21_V_per_m2": -6.49, "asymmetry": 0.67, "Vzz_axis": "at 90° to its shortest bond (to Cd)", "isotope": "35Cl", "quadrupole_coupling_size_MHz": 12.8, "highest_NQR_line_MHz": 6.87}}}, "structure": {"cell": {"a": 19.639, "b": 9.217, "c": 7.097, "beta": 105.62}, "sites": [["N", "8f", 0.0645, 0.2041, 0.3815], ["H", "8f", 0.0504, 0.1583, 0.8327], ["H", "8f", 0.1492, 0.3187, 0.5457], ["H", "8f", 0.1699, 0.1458, 0.0454], ["H", "8f", 0.2358, 0.2855, 0.3044], ["H", "8f", 0.2493, 0.0679, 0.8385], ["H", "8f", 0.2167, 0.4647, 0.3612], ["Cd", "4e", 0, 0.4136, 0.25], ["C", "8f", 0.0359, 0.0751, 0.3179], ["C", "8f", 0.0731, 0.053, 0.8786], ["C", "8f", 0.13, 0.2104, 0.4988], ["C", "8f", 0.1411, 0.0456, -0.0004], ["C", "8f", 0.172, 0.0886, 0.5606], ["C", "8f", 0.2457, 0.1026, 0.6889], ["Cl", "8f", 0.0826, 0.4174, 0.9959]], "relaxed_in": "r²SCAN+rVV10", "starting_structure": "a measured one from the Crystallography Open Database"}, "ground_state": {"method": "r²SCAN+rVV10", "program": "dft", "energy_above_hull_meV_per_atom": 153, "magnetic_order": "none"}, "notes_on_the_results": {"notes": ["By Löwdin's projections, Cl's p orbital along the axis of Vzz holds 1.96 electrons, and the two across it 1.88 each on average. These counts move charge from anions to cations, so they compare only between sites with like neighbours, and to about 0.03 electron. In our tests an imbalance of under 0.2 electron followed the gradient poorly.", "The remaining notes are on the crystal's structure and ground state.", "Its volume ends 5% smaller than in the measured structure from which it began. The calculation leaves out thermal and zero-point expansion."]}, "run_times": {"this_property": ["r²SCAN+rVV10 single point with electric field gradients (58 atoms, 64 k-points): 16 s on 16 vCPUs (AMD EPYC).", "r²SCAN+rVV10 single point (58 atoms, 64 k-points): 28 s on 16 vCPUs (AMD EPYC).", "Together these used 12 vCPU-minutes."]}}